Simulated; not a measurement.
{"material": "amorphous Si₄O₅N₂", "defect": "W in place of Si", "method": "These results are calculated by density functional theory, in the hybrid HSE06 unless a key names another functional. The film is modelled by 6 periodic cells, with no surface, which were chosen from 32 for a low energy, a wide gap and few dangling bonds. First learned NEP potentials quenched them from the melt at about 4 K/ps and a chosen density, with springs against gas molecules, and the learned PET-MAD-S 1.6 annealed those. r²SCAN then aged each by keeping whichever of over 100 local disturbances lowered it, and r²SCAN+rVV10 relaxed it to zero stress. Plain r²SCAN then relaxed its atoms once more. Each site is a random Si atom of a cell. The film only relaxes about the defect, and isn't melted or annealed with it, so an impurity that was there during growth may be bonded otherwise. Our plane-wave PAW DFT code relaxed each charge at fixed volume and spin, first in r²SCAN (500 eV) from distorted starts and from the neighbouring charges' structures, and then in HSE06 (450 eV) from the best of those, at the k-point (¼, ¼, ¼), with Γ too for the band edges. Spin–orbit coupling and zero-point motion are left out. Charged cells have Kumagai and Oba's correction, and vertical levels that of Gake et al., both in our own code, with the film's dielectric constants from perturbation theory in r²SCAN, at Γ in one to three of its cells.", "known_error": "In our tests, mostly on vacancies, H and main-group guests in oxides and nitrides, a site's thermodynamic level in HSE06 moved by 0.05 eV in VASP at the same structures (root mean square), by 0.2 in a cell four times as large, and by 0.2 with 60% more starts, which moved a mean of six sites by 0.1. Most hardly moved, and a few by 1 eV or more. Those starts moved HSE06's vertical levels by 0.4 eV, and formation energies in both HSE06 and r²SCAN by 0.2, apart from two sites in Si₃N₄. Where we compared them, HSE06's gaps of such cells lay from about 1.5 eV under measured ones (SiO₂ and AlN) to about 1 over (Nb₂O₅), so whether a level near an edge is in a real film's gap isn't settled.", "check_against_measurements": "We found no measured level of an identified defect in an amorphous nitride. In HSE06, eleven vertical levels in amorphous oxides were 0.9 eV from measured absorption, photoemission and detrapping energies (root mean square), which misses our bar of 0.6, though an absorption also has the attraction that these leave out. The error in a change was 1.2 eV, against 2.1 for predicting none. HSE06's thermodynamic levels in two silicate glasses failed against redox potentials in melts: under 80% of pairs were in order, and changes were worse than predicting none. A melt compensates each charge and these cells don't, and the errors follow the defect's charge, by about 1 eV for each unit.", "warnings": ["Some of these results are doubtful; see the notes after them."], "definitions": "A level is the Fermi level at which two relaxed charges are equal in energy, whatever barrier lies between them. A vertical level keeps the atoms of its first charge, and has no attraction between electron and hole. Each method's edges are its own highest filled and lowest empty levels of the same cell with nothing added. They can be tail states, and they and the film's own traps can lie on the miscoordinated atoms that a fast quench leaves. U is the level at which a charge gains an electron less that at which it loses one. It is given only at sites where every carrier is on or beside the defect, and the spin on the W changes in both steps with no bond between anions made or broken, so its mean needn't be the difference of the mean levels. A carrier counts as spread if under about half of it lies in a sphere of 15 atoms' volume. So small a cell can't hold a shallow, hydrogen-like state. A state with no unpaired electron is spin-restricted. Each method has its own state of each charge, which is the lowest that it found, except that one with a spread carrier has to be 0.7 eV lower to count, and one with a carrier trapped elsewhere 0.5 eV. Charges that weren't tried can be lower, as the film itself can trap further carriers. A bond is any contact within 0.45 Å of the covalent radii's sum that no third atom bridges at over 80°. Formation energies have the Fermi level at the method's own valence edge, and exchange atoms with bcc W and Si. They leave out what the glass itself gained, where undoing the defect shows a gain. If the W held all the change, its formal valence would be the charge plus 4. An atom's spin or share is that in its Voronoi cell.", "charges_tried": ["+2", "+1", "0", "−1"], "site": "1 of 6", "place_angstrom": [1.83, 5.39, 1.9], "bonds_of_the_Si_that_was_there_in_r2scan": "N at 1.71, N at 1.72, N at 1.73, N at 1.78 Å", "the_host_cells_atoms_by_number_of_bonds_in_r2scan": {"N": {"3": 20}, "O": {"2": 50}, "Si": {"4": 40}}, "structure_before_relaxing_made_from_the_r2scan_host": {"lattice_angstrom": [[11.574, -0.04, 0.203], [-0.044, 11.236, -0.075], [0.204, -0.074, 11.599]], "positions_angstrom": {"N1": [2.67, 6.9, 1.96], "N2": [1.54, 3.91, 9.04], "N3": [3.67, 4.65, 10.01], "N4": [10.98, 0.37, 2.3], "N5": [0.62, 5.3, 3.11], "N6": [0.27, 7.25, 7.81], "N7": [1.15, 5.14, 0.28], "N8": [6.5, 8.74, 4.16], "N9": [10.29, 5.96, 1.54], "N10": [2.75, 3.07, 4.61], "N11": [1.92, 1.65, 2.44], "N12": [7.87, 10.14, 11.27], "N13": [1.7, 2.28, 6.72], "N14": [1.36, 7.11, 5.52], "N15": [8.42, 1.54, 7.54], "N16": [3.26, 4.47, 2.18], "N17": [1.49, 9.8, 2.0], "N18": [11.43, 2.34, 4.51], "N19": [8.1, 7.32, 2.9], "N20": [2.43, 0.16, 0.03], "O21": [5.03, 6.6, 9.18], "O22": [5.14, 10.23, 11.0], "O23": [9.09, 9.21, 4.62], "O24": [10.49, 8.68, 2.41], "O25": [7.11, 7.86, 7.9], "O26": [2.79, 9.64, 9.6], "O27": [0.71, 4.52, 5.67], "O28": [4.56, 1.7, 6.12], "O29": [4.95, 10.43, 5.58], "O30": [8.1, 6.98, 5.73], "O31": [11.71, 1.29, 11.48], "O32": [6.52, 8.1, 10.41], "O33": [8.93, 1.25, 0.52], "O34": [4.67, 2.24, 2.72], "O35": [6.33, 2.94, 8.44], "O36": [5.36, 6.6, 2.75], "O37": [9.65, 4.29, 3.81], "O38": [0.66, 7.75, 0.39], "O39": [8.67, 1.97, 4.79], "O40": [6.57, 4.82, 10.17], "O41": [9.39, 6.57, 8.12], "O42": [7.19, 5.27, 7.56], "O43": [3.96, 11.08, 2.03], "O44": [6.07, 8.76, 1.37], "O45": [10.72, 8.95, 6.55], "O46": [6.19, 0.11, 3.42], "O47": [8.95, 7.99, 0.44], "O48": [11.11, 3.14, 2.02], "O49": [4.96, 9.07, 8.33], "O50": [9.83, 3.55, 6.44], "O51": [6.29, 0.99, 0.99], "O52": [2.81, 6.11, 7.8], "O53": [3.79, 3.86, 7.25], "O54": [8.78, 3.76, 8.95], "O55": [-0.03, 10.13, 4.14], "O56": [10.63, 6.48, 5.3], "O57": [3.46, 11.07, 7.55], "O58": [9.87, 8.58, 9.67], "O59": [10.29, 10.28, -0.01], "O60": [2.61, 8.63, 7.2], "O61": [1.62, 1.22, 9.22], "O62": [2.36, 2.65, 11.34], "O63": [7.38, 11.01, 5.55], "O64": [10.97, 2.32, 8.45], "O65": [6.02, 0.39, 7.92], "O66": [7.38, 1.24, 10.1], "O67": [10.99, 6.29, 10.4], "O68": [3.18, 8.76, 0.27], "O69": [9.99, 0.11, 6.04], "O70": [4.81, 6.0, 0.34], "Si71": [4.82, 0.29, 6.83], "Si72": [9.46, 7.47, 1.89], "Si73": [10.55, 7.19, 9.12], "Si74": [10.32, 9.93, 5.36], "Si75": [7.99, 6.66, 7.31], "Si76": [7.72, 0.6, 11.55], "Si77": [11.48, 6.28, 0.26], "Si78": [3.31, 2.71, 6.21], "Si79": [10.71, 4.64, 2.61], "Si80": [1.97, 8.3, 1.23], "Si81": [9.33, 9.21, 11.08], "Si82": [0.55, 5.83, 4.74], "Si83": [7.03, 1.47, 8.54], "Si84": [4.16, 6.0, 1.83], "Si85": [5.09, 5.49, 10.39], "Si86": [9.56, 2.81, 7.87], "Si87": [7.22, 4.23, 8.8], "Si88": [0.19, 1.89, 2.67], "Si89": [10.39, 0.54, 0.69], "Si90": [3.44, 9.58, 8.15], "Si91": [3.52, 10.02, 10.98], "Si92": [2.18, 4.1, 10.68], "Si93": [6.43, 7.84, 2.67], "Si94": [6.4, 9.29, 11.47], "Si95": [2.42, 0.09, 1.76], "Si96": [11.45, 9.98, 2.73], "Si97": [1.88, 7.21, 7.16], "Si98": [5.89, 7.92, 8.93], "Si99": [1.03, 2.44, 8.3], "Si100": [5.31, 0.81, 2.28], "Si101": [11.34, 7.48, 6.39], "Si102": [2.99, 4.64, 8.42], "Si103": [8.55, 0.85, 5.99], "Si104": [1.13, 3.0, 5.26], "Si105": [1.7, 1.26, 10.84], "Si106": [8.04, 8.01, 4.49], "Si107": [6.23, 10.35, 4.61], "Si108": [3.19, 2.88, 2.95], "Si109": [9.87, 3.07, 4.88], "W110": [1.83, 5.39, 1.9]}}, "gap_in_hse06_ev": 5.95, "gap_in_r2scan_ev": 4.99, "levels": [{"charges": "+2/+1", "above_valence_edge_in_hse06_ev": 1.28, "below_conduction_edge_in_hse06_ev": 4.67, "above_valence_edge_in_r2scan_ev": 0.7}, {"charges": "+1/0", "above_valence_edge_in_hse06_ev": 2.66, "below_conduction_edge_in_hse06_ev": 3.29, "above_valence_edge_in_r2scan_ev": 2.09}, {"charges": "0/−1", "above_valence_edge_in_hse06_ev": 4.37, "below_conduction_edge_in_hse06_ev": 1.57, "above_valence_edge_in_r2scan_ev": 3.62}], "vertical_levels": [{"from_charge": "+2", "to_charge": "+1", "above_valence_edge_in_hse06_ev": 2.99, "below_conduction_edge_in_hse06_ev": 2.96}, {"from_charge": "+1", "to_charge": "+2", "above_valence_edge_in_hse06_ev": -0.35, "below_conduction_edge_in_hse06_ev": 6.3, "notes_on_hse06": ["Here it lies within the valence band."]}, {"from_charge": "+1", "to_charge": "0", "above_valence_edge_in_hse06_ev": 3.49, "below_conduction_edge_in_hse06_ev": 2.46}, {"from_charge": "0", "to_charge": "+1", "above_valence_edge_in_hse06_ev": 1.82, "below_conduction_edge_in_hse06_ev": 4.13}, {"from_charge": "0", "to_charge": "−1", "above_valence_edge_in_hse06_ev": 5.45, "below_conduction_edge_in_hse06_ev": 0.5}, {"from_charge": "−1", "to_charge": "0", "above_valence_edge_in_hse06_ev": 3.26, "below_conduction_edge_in_hse06_ev": 2.69}], "u_by_charge_in_hse06_ev": {"+1": 1.37, "0": 1.72}, "states_in_hse06": [{"charge": "+2", "unpaired_electrons": 0, "lowest_of_the_charges_tried_at_fermi_levels": "below 1.28 eV", "formation_energy_in_r2scan_ev": 1.47, "correction_included_in_hse06_ev": 1.45, "bonds_of_the_added_W": "N at 1.72, N at 1.89, N at 1.92, N at 1.93 Å", "unpaired_electrons_tried_in_either_method": [0, 2], "starts": {"HSE06": 1, "r²SCAN": 9}, "largest_force_ev_per_angstrom": 0.035, "relaxed_positions_of_atoms_that_moved_over_0.15_angstrom": {"N1": [2.89, 7.12, 1.95], "N7": [1.23, 5.16, 0.14], "N11": [1.87, 1.51, 2.5], "N12": [7.81, 10.08, 11.41], "N16": [3.06, 4.12, 2.12], "O21": [5.05, 6.59, 8.99], "O34": [4.62, 2.12, 2.82], "O44": [5.76, 8.49, 1.28], "O70": [4.74, 6.28, 0.1], "Si84": [4.54, 7.12, 1.41], "Si85": [5.1, 5.54, 10.23], "Si93": [6.56, 7.82, 2.74], "Si108": [3.12, 2.64, 3.05], "W110": [1.98, 5.43, 1.9]}}, {"charge": "+1", "unpaired_electrons": 1, "carriers": "on or beside the defect", "lowest_of_the_charges_tried_at_fermi_levels": "above 1.28 eV and below 2.66 eV", "formation_energy_in_r2scan_ev": 2.16, "correction_included_in_hse06_ev": 0.48, "bonds_of_the_added_W": "N at 1.89, N at 1.90, N at 1.91, N at 1.94 Å", "atoms_with_most_spin": [{"atom": "W110", "spin": 0.74}], "unpaired_electrons_tried_in_either_method": [1], "starts": {"HSE06": 1, "r²SCAN": 9}, "largest_force_ev_per_angstrom": 0.017, "relaxed_positions_of_atoms_that_moved_over_0.15_angstrom": {"N2": [1.59, 3.86, 8.9], "N5": [0.47, 5.33, 3.34], "N7": [1.1, 5.13, 0.01], "O27": [0.74, 4.45, 5.81], "O37": [9.52, 4.2, 3.78], "O48": [11.27, 3.26, 2.04], "O56": [10.55, 6.39, 5.56], "O67": [10.83, 6.31, 10.4], "Si82": [0.47, 5.79, 4.98], "Si92": [2.2, 4.05, 10.51], "W110": [1.64, 5.28, 1.86]}}, {"charge": "0", "unpaired_electrons": 0, "carriers": "on or beside the defect", "lowest_of_the_charges_tried_at_fermi_levels": "above 2.66 eV and below 4.37 eV", "formation_energy_in_r2scan_ev": 4.26, "bonds_of_the_added_W": "N at 1.91, N at 1.96, N at 1.97, N at 1.98, O at 2.65 Å", "other_minima": [{"uncorrected_energy_over_this_in_hse06_ev": 0.39, "unpaired_electrons": 2}], "unpaired_electrons_tried_in_either_method": [0, 2], "starts": {"HSE06": 2, "r²SCAN": 10}, "largest_force_ev_per_angstrom": 0.036, "relaxed_positions_of_atoms_that_moved_over_0.15_angstrom": {"N2": [1.6, 3.84, 8.89], "N5": [0.42, 5.34, 3.4], "N6": [0.29, 7.36, 7.96], "N7": [1.08, 5.1, -0.03], "N14": [1.27, 7.12, 5.65], "O27": [0.73, 4.44, 5.86], "O37": [9.5, 4.18, 3.74], "O48": [11.28, 3.27, 2.05], "O56": [10.54, 6.38, 5.63], "O67": [10.81, 6.32, 10.42], "Si82": [0.45, 5.78, 5.02], "Si92": [2.19, 4.05, 10.51], "Si101": [11.28, 7.51, 6.56], "W110": [1.56, 5.2, 1.88]}}, {"charge": "−1", "unpaired_electrons": 1, "carriers": "on or beside the defect", "lowest_of_the_charges_tried_at_fermi_levels": "above 4.37 eV", "formation_energy_in_r2scan_ev": 7.87, "correction_included_in_hse06_ev": 0.21, "bonds_of_the_added_W": "N at 1.96, N at 2.00, N at 2.04, N at 2.06, O at 2.64 Å", "atoms_with_most_spin": [{"atom": "W110", "spin": 0.75}], "other_minima": [{"uncorrected_energy_over_this_in_hse06_ev": 0.67, "unpaired_electrons": 3}], "unpaired_electrons_tried_in_either_method": [1, 3], "starts": {"HSE06": 2, "r²SCAN": 14}, "largest_force_ev_per_angstrom": 0.022, "relaxed_positions_of_atoms_that_moved_over_0.15_angstrom": {"N2": [1.61, 3.83, 8.91], "N5": [0.41, 5.36, 3.33], "N6": [0.3, 7.33, 7.94], "N7": [1.09, 5.05, 0.02], "N16": [3.67, 4.55, 2.3], "O34": [4.53, 2.17, 2.64], "O36": [5.43, 6.72, 2.68], "O37": [9.49, 4.17, 3.74], "O48": [11.29, 3.25, 2.05], "O56": [10.54, 6.41, 5.58], "Si82": [0.45, 5.8, 4.94], "Si92": [2.19, 4.03, 10.54], "Si101": [11.3, 7.5, 6.54], "Si108": [3.09, 3.0, 2.86], "W110": [1.74, 4.98, 1.95]}}], "notes_on_the_results": {"warnings": ["HSE06 often shares a hole between two O in silica, as at five of our six sites of Al there, where spin resonance finds it on one."]}}